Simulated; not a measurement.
{"formula": "ZnS", "space_group": "P3m1", "property": "relaxed structure and formation energy", "method": {"name": "r²SCAN", "program": "dft", "known_error": "On compounds other than oxides and halides in our tests, it missed measured formation enthalpies by 0.06 eV per atom and volumes by 1.6% on average. Its competing phases and elements may have used any of our builds. Put on one zero, their energies agreed within 0.13 meV per atom in nine of ten, but about one magnetic run in fifty ended in another state."}, "notes": ["A learned potential took the relaxation's first steps, and DFT finished it. No distortion of lower symmetry was looked for, except any that an order of spins or orbitals brings, so the crystal may be unstable against one.", "The hull is built from a list of measured and predicted phases of these elements, in the same method. Most of those were relaxed by a learned potential and then loosely by DFT, which in a few left the potential's cell as it was.", "A label such as Zn1 counts that element's sites, in the structure's order.", "The formation energy is relative to hcp Zn and orthorhombic S₈.", "The gap in r²SCAN is typically 20 to 30% too narrow, by our tests."], "values": {"formation_energy_eV_per_atom": -0.981, "energy_above_hull_meV_per_atom": 0, "cohesive_energy_eV_per_atom": 3.19, "band_gap_eV": 2.72, "gap_is_direct": true, "least_direct_gap_eV": 2.72, "density_g_per_cm3": 4.13, "volume_Å3_per_atom": 19.57, "magnetic_order": "none", "dimensions_of_bonding": 3, "is_polar": true, "nearest_neighbours_Å": {"Zn–S": 2.33}, "neighbours": {"Zn1, Zn2, Zn3, Zn4, Zn5, Zn6, Zn7, Zn8, Zn9, Zn10, Zn11, Zn12, Zn13, Zn14, Zn15, Zn16, Zn17 and Zn18": "4 S at 2.33 to 2.34 Å [ZnS₄ tetrahedron]", "S1, S2, S3, S4, S5, S6, S7, S8, S9, S10, S11, S12, S13, S14, S15, S16, S17 and S18": "4 Zn at 2.33 to 2.34 Å"}, "shortest_distances_of_other_pairs_Å": {"Zn–Zn": 3.81}, "lowest_mixture_of_other_formulas": [{"formula": "ZnS2", "space_group": "Pa-3", "share_of_atoms": 0.75, "formation_energy_eV_per_atom": -0.51, "structure_is_from": "the Materials Project"}, {"formula": "Zn", "share_of_atoms": 0.25}], "energy_above_that_mixture_meV_per_atom": -598}, "measured": ["Measured on ZnS (zinc blende, F-43m): band gap 3.68 eV (direct, bulk).", "Measured on ZnS (zincblende, F-43m): band gap 3.8 eV (direct).", "Measured on ZnS (zinc blende, F-43m): band gap 3.7 eV.", "Measured on ZnS (zinc-blende, F-43m): band gap 3.67 eV (298 K, direct, optical absorption).", "Measured on ZnS (cubic, F-43m): band gap 3.68 eV (298 K).", "Measured on ZnS (F-43m): band gap 3.7 eV (295 K, optical transmission).", "Measured on ZnS (phase not stated): cohesive energy 3.18 eV per atom (printed per chemical bond, four bonds per atom pair).", "Measured on ZnS (phase not stated): cohesive energy 147 kcal/mol, or 3.19 eV per atom (four-coordinate structure).", "Measured on ZnS (β, F-43m): cohesive energy 3.17 eV per atom (298 K).", "Measured on ZnS (phase not stated): density 4.08 g/cm³ (CVD).", "Measured on ZnS (α, hexagonal, P63mc): density 3.98 g/cm³.", "Measured on ZnS (phase not stated): density 4.05 g/cm³.", "Measured on ZnS (phase not stated): formation enthalpy -48.5 kcal/mol (298 K).", "Measured on ZnS (phase not stated): formation enthalpy -202.9 kJ/mol (298 K).", "Measured on ZnS (phase not stated): formation enthalpy -205.6 kJ/mol (298 K).", "Measured on ZnS (16-layer polytype, P63mc): volume 19.78 Å³/atom (diffraction).", "Measured on ZnS (10-layer polytype, P63mc): volume 19.76 Å³/atom (diffraction).", "Measured on ZnS (8-layer polytype, P63mc): volume 19.71 Å³/atom (diffraction)."], "structure": {"cell": {"a": 3.81, "c": 56.066}, "sites": [["Zn", "1a", 0, 0, 0], ["Zn", "1a", 0, 0, 0.1112], ["Zn", "1a", 0, 0, 0.2223], ["Zn", "1a", 0, 0, 0.3335], ["Zn", "1a", 0, 0, 0.4446], ["Zn", "1a", 0, 0, 0.5558], ["Zn", "1a", 0, 0, 0.667], ["Zn", "1a", 0, 0, 0.8335], ["Zn", "1b", "1/3", "2/3", 0.0556], ["Zn", "1b", "1/3", "2/3", 0.2779], ["Zn", "1b", "1/3", "2/3", 0.5002], ["Zn", "1b", "1/3", "2/3", 0.7225], ["Zn", "1b", "1/3", "2/3", 0.889], ["Zn", "1c", "2/3", "1/3", 0.1667], ["Zn", "1c", "2/3", "1/3", 0.389], ["Zn", "1c", "2/3", "1/3", 0.6114], ["Zn", "1c", "2/3", "1/3", 0.778], ["Zn", "1c", "2/3", "1/3", 0.9445], ["S", "1a", 0, 0, 0.0416], ["S", "1a", 0, 0, 0.1528], ["S", "1a", 0, 0, 0.2639], ["S", "1a", 0, 0, 0.3751], ["S", "1a", 0, 0, 0.4862], ["S", "1a", 0, 0, 0.5974], ["S", "1a", 0, 0, 0.7086], ["S", "1a", 0, 0, 0.8751], ["S", "1b", "1/3", "2/3", 0.0973], ["S", "1b", "1/3", "2/3", 0.3196], ["S", "1b", "1/3", "2/3", 0.5419], ["S", "1b", "1/3", "2/3", 0.7641], ["S", "1b", "1/3", "2/3", 0.9306], ["S", "1c", "2/3", "1/3", 0.2084], ["S", "1c", "2/3", "1/3", 0.4307], ["S", "1c", "2/3", "1/3", 0.6531], ["S", "1c", "2/3", "1/3", 0.8196], ["S", "1c", "2/3", "1/3", 0.9861]], "relaxed_in": "r²SCAN", "before_relaxation": {"source": "a calculated one from the Materials Project", "space_group": "P3m1", "cell": {"a": 3.811, "c": 56.057}, "sites": [["Zn", "1a", 0, 0, 0], ["Zn", "1a", 0, 0, 0.1111], ["Zn", "1a", 0, 0, 0.2222], ["Zn", "1a", 0, 0, 0.3334], ["Zn", "1a", 0, 0, 0.4445], ["Zn", "1a", 0, 0, 0.5556], ["Zn", "1a", 0, 0, 0.6668], ["Zn", "1a", 0, 0, 0.8334], ["Zn", "1b", "1/3", "2/3", 0.0556], ["Zn", "1b", "1/3", "2/3", 0.2778], ["Zn", "1b", "1/3", "2/3", 0.5], ["Zn", "1b", "1/3", "2/3", 0.7223], ["Zn", "1b", "1/3", "2/3", 0.8889], ["Zn", "1c", "2/3", "1/3", 0.1667], ["Zn", "1c", "2/3", "1/3", 0.3889], ["Zn", "1c", "2/3", "1/3", 0.6111], ["Zn", "1c", "2/3", "1/3", 0.7778], ["Zn", "1c", "2/3", "1/3", 0.9444], ["S", "1a", 0, 0, 0.0416], ["S", "1a", 0, 0, 0.1528], ["S", "1a", 0, 0, 0.2639], ["S", "1a", 0, 0, 0.375], ["S", "1a", 0, 0, 0.4861], ["S", "1a", 0, 0, 0.5972], ["S", "1a", 0, 0, 0.7084], ["S", "1a", 0, 0, 0.875], ["S", "1b", "1/3", "2/3", 0.0973], ["S", "1b", "1/3", "2/3", 0.3195], ["S", "1b", "1/3", "2/3", 0.5417], ["S", "1b", "1/3", "2/3", 0.7639], ["S", "1b", "1/3", "2/3", 0.9306], ["S", "1c", "2/3", "1/3", 0.2084], ["S", "1c", "2/3", "1/3", 0.4306], ["S", "1c", "2/3", "1/3", 0.6528], ["S", "1c", "2/3", "1/3", 0.8195], ["S", "1c", "2/3", "1/3", 0.9861]]}}, "notes_on_the_results": {"notes": ["Through its 4 S, each Zn shares corners with 12 Zn (Zn–S–Zn 109 to 110°).", "Another structure of this formula, a measured one (COD 9000107) in space group F-43m, lies 1 meV per atom below the crystal, which counts as a tie, and has nearly the same volume.", "No moments survive from a start with parallel spins.", "The band gap is direct, at Γ."]}, "run_times": {"relaxation_and_ground_state": ["The learned potential PET-MAD, first guess at the structure, which DFT may not use (36 atoms): 15 s on 4 vCPUs (AMD EPYC).", "r²SCAN single point, 2 runs (36 atoms): 17 s (100 k-points) and 18 s (36 k-points, spin-polarised) on 16 vCPUs (AMD EPYC).", "r²SCAN relaxation (36 atoms, 36 k-points, 4 steps): 15 s on 16 vCPUs (AMD EPYC).", "r²SCAN single point with band energies, 2 runs (36 atoms, 36 k-points): 14 s (bands at 8 k-points) and 27 s (bands at 28 k-points) on 16 vCPUs (AMD EPYC).", "Together these used 25 vCPU-minutes."]}}